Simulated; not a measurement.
{"material": "amorphous Si₅₂Sr₃₅Ca₁₃ oxide", "family": "silicate glasses and oxynitrides", "design": {"base": "Si", "second": "Sr", "second_percent": 35, "third": "Ca", "third_percent": 13, "fourth": null, "fourth_percent": 0, "nitrogen": 0}, "nominal_atomic_percent": {"Ca": 5.16, "O": 60.32, "Si": 20.63, "Sr": 13.89}, "method": "One cell of this glass, which learned potentials quenched from the melt and DFT then relaxed. One cell's values scatter about the glass's. Springs kept the hot anions from pairing. So fast a quench leaves more disorder than a real glass has, and the composition may really crystallise or unmix. VASP then calculated the cells in r²SCAN+rVV10 at one k-point, without spin. A cell counts as relaxed if no force is over 0.15 eV/Å. A learned potential proposes how the ions follow a strain or a field, and directions in which it slides are pinned. That can leave one cell's modulus a fifth too high. The moduli are Voigt's averages, an upper bound. Neighbours are counted within 1.32 times the cation's usual distance to its three nearest anions, and their means are over the cations. The mean bond length averages each kind of bond's median. The formation energy is from the elements' crystals and molecules, whose runs had their own cutoff and k-meshes, with no correction. The electrons' responses are plain r²SCAN's. The spectrum is of independent electrons on a finer mesh, with the empty bands raised by HSE06's shift. Tauc's line is fitted where α is 30,000 to 200,000 per cm, and no gap is given where it ends well below the cells' lowest transitions. The index is at 633 nm, from ε∞ in a finite field, with that spectrum's dispersion.", "check_against_measurements": {"summary": "Against measurements on dense films and bulk glasses of oxides and oxynitrides, this method's mean error, and its root-mean-square error in a change, were: density 1% low and 5% (45 cases); Young's modulus 18% low and 21% (29 cases); index 1% high and 3% (34 cases); dielectric constant κ 3% low and 37% (76 cases); Tauc gap 13% low and 23% (31 cases, and 1 with no value). Over amorphous materials of all sorts, they were 1% high and 2% for 50 bond lengths, and 1% high and 13% for 53 coordination numbers. No formation energy or thermal conductivity was compared.", "properties": {"density": {"bar": "met", "least_change_taken_as_resolved": "12%"}, "Young's modulus": {"bar": "missed, with an error in a change of 21% (23% among films), against a bar of 11% and 64% for predicting no change", "least_change_taken_as_resolved": "26%"}, "refractive index": {"bar": "missed, with an error in a change of 4.1% among films, against a bar of 3.5% and 19% for predicting no change", "least_change_taken_as_resolved": "7%"}, "dielectric constant κ": {"bar": "missed, with an error in a change of 37% (45% among films), against a bar of 15% and 90% for predicting no change", "least_change_taken_as_resolved": "57%"}, "Tauc gap": {"bar": "missed, with an error in a change of 23%, against a bar of 9% and 39% for predicting no change", "least_change_taken_as_resolved": "26%"}, "mean bond length": {"bar": "missed, with an error in a change of 2.7% among films, against a bar of 2% and 22% for predicting no change", "least_change_taken_as_resolved": "4%"}, "mean coordination number": {"bar": "missed, with an error in a change of 13% (15% among films), against a bar of 10% and 69% for predicting no change", "least_change_taken_as_resolved": "17%"}}}, "atoms_in_the_cell": {"Ca": 6, "O": 62, "Si": 21, "Sr": 14}, "density_g_per_cm3": 3.328, "mean_coordination": 5.073, "mean_bond_length_angstrom": 2.144, "formation_energy_ev_per_atom": -3.199, "failures": ["It gave no elastic constants. They came out unstable, which this method's noise can cause."], "structure_from_the_learned_potential": {"cubic_cell_side_angstrom": 11.541, "positions_angstrom": {"Ca": [[8.793, 2.409, 10.405], [4.222, 6.788, 1.768], [3.623, 3.071, 8.349], [5.107, 5.43, 4.919], [10.061, 5.961, 0.017], [0.444, 8.366, 8.655]], "O": [[11.503, 1.084, 8.189], [4.498, 7.434, 3.979], [2.121, 11.033, 8.489], [5.28, 4.396, 9.066], [8.2, 4.101, 3.042], [3.101, 11.53, 3.26], [1.153, 11.176, 1.513], [10.18, 8.216, 0.724], [0.661, 0.984, 3.692], [0.92, 0.107, 10.579], [4.03, 2.159, 6.306], [7.542, 10.317, 7.333], [10.377, 0.615, 0.389], [7.774, 6.461, 4.213], [2.866, 6.251, 8.939], [8.363, 7.888, 6.472], [5.453, 0.173, 1.774], [4.758, 8.591, 10.141], [0.89, 4.948, 4.389], [1.922, 4.266, 7.498], [1.794, 6.675, 2.614], [3.588, 6.125, 6.458], [3.328, 10.633, 10.772], [1.047, 6.776, 7.106], [7.593, 0.821, 9.052], [6.648, 5.902, 6.586], [5.982, 8.772, 5.895], [5.246, 1.06, 4.22], [7.659, 4.22, 10.033], [9.177, 0.069, 2.768], [8.213, 9.858, 4.749], [0.99, 9.81, 3.666], [5.511, 3.409, 0.043], [5.239, 10.003, 3.744], [5.316, 11.222, 8.501], [1.559, 0.426, 6.166], [5.86, 5.267, 2.721], [9.182, 5.325, 6.232], [11.156, 2.929, 6.212], [10.107, 8.794, 9.686], [0.894, 2.208, 0.732], [9.644, 2.923, 8.322], [6.299, 8.083, 1.174], [9.481, 0.85, 6.583], [6.426, 1.156, 6.612], [6.005, 5.977, 11.113], [0.41, 6.235, 10.038], [11.478, 10.121, 7.317], [2.059, 8.196, 10.418], [3.456, 9.202, 5.588], [8.044, 1.623, 0.875], [8.301, 10.016, 11.272], [3.365, 8.725, 1.008], [2.712, 5.73, 11.518], [8.199, 7.39, 10.8], [6.15, 3.364, 5.197], [2.818, 4.158, 2.719], [10.263, 2.453, 2.17], [3.029, 1.638, 9.975], [0.266, 4.589, 1.862], [10.423, 3.741, 11.362], [8.031, 6.135, 1.456]], "Si": [[6.122, 4.416, 10.484], [7.446, 5.487, 2.884], [2.434, 0.164, 9.958], [2.342, 5.825, 7.41], [7.056, 6.96, 0.367], [1.527, 5.109, 2.914], [0.452, 0.638, 0.471], [1.989, 6.48, 10.326], [4.71, 11.433, 3.148], [6.711, 0.14, 7.886], [1.477, 11.274, 3.17], [9.361, 1.139, 1.63], [5.459, 1.993, 5.561], [8.019, 6.385, 5.874], [4.76, 8.787, 4.774], [3.474, 8.98, 10.983], [11.206, 3.272, 1.116], [10.399, 1.962, 7.252], [9.229, 8.725, 11.044], [0.85, 11.438, 7.465], [7.552, 9.258, 6.044]], "Sr": [[1.832, 7.644, 4.879], [6.371, 2.672, 2.271], [6.001, 10.889, 10.898], [7.407, 3.707, 7.511], [7.552, 9.81, 2.415], [5.255, 6.953, 8.408], [3.135, 3.385, 0.418], [10.168, 3.998, 4.297], [1.802, 2.646, 5.129], [3.796, 11.192, 6.661], [10.396, 11.065, 4.802], [9.562, 10.909, 8.789], [0.942, 8.621, 1.442], [11.05, 4.892, 7.83]]}}, "structure_relaxed_by_dft": {"cubic_cell_side_angstrom": 11.501, "positions_angstrom": {"Ca": [[8.738, 2.433, 10.383], [4.216, 6.778, 1.779], [3.621, 3.054, 8.326], [5.038, 5.342, 4.877], [9.993, 5.946, 11.472], [0.469, 8.36, 8.645]], "O": [[11.497, 1.08, 8.153], [4.518, 7.373, 3.982], [2.154, 10.987, 8.439], [5.285, 4.378, 8.994], [8.184, 4.069, 2.993], [3.062, 11.49, 3.265], [1.137, 11.153, 1.508], [10.087, 8.182, 0.782], [0.63, 1.027, 3.686], [0.93, 0.075, 10.513], [4.054, 2.199, 6.273], [7.54, 10.274, 7.35], [10.334, 0.601, 0.328], [7.778, 6.445, 4.155], [2.871, 6.243, 8.917], [8.326, 7.843, 6.44], [5.413, 0.156, 1.762], [4.77, 8.558, 10.111], [0.848, 4.967, 4.404], [1.904, 4.236, 7.515], [1.787, 6.66, 2.613], [3.572, 6.066, 6.43], [3.35, 10.607, 10.749], [1.037, 6.753, 7.105], [7.562, 0.85, 9.035], [6.597, 5.863, 6.511], [5.935, 8.762, 5.925], [5.217, 1.035, 4.2], [7.663, 4.271, 9.982], [9.174, 0.015, 2.729], [8.156, 9.837, 4.748], [0.927, 9.797, 3.665], [5.521, 3.376, 0.005], [5.189, 9.949, 3.76], [5.287, 11.209, 8.466], [1.599, 0.427, 6.123], [5.836, 5.226, 2.688], [9.136, 5.279, 6.193], [11.134, 2.932, 6.205], [10.117, 8.807, 9.712], [0.889, 2.204, 0.692], [9.623, 2.907, 8.325], [6.263, 8.05, 1.185], [9.435, 0.862, 6.578], [6.43, 1.137, 6.569], [5.953, 5.966, 11.05], [0.418, 6.227, 10.029], [11.444, 10.088, 7.276], [2.074, 8.177, 10.413], [3.402, 9.126, 5.595], [7.986, 1.563, 0.852], [8.261, 10.017, 11.251], [3.37, 8.715, 1.039], [2.732, 5.702, 11.497], [8.149, 7.398, 10.73], [6.195, 3.329, 5.114], [2.801, 4.13, 2.778], [10.21, 2.414, 2.129], [3.032, 1.64, 9.957], [0.27, 4.556, 1.875], [10.373, 3.748, 11.317], [7.99, 6.095, 1.401]], "Si": [[6.11, 4.416, 10.418], [7.425, 5.458, 2.841], [2.456, 0.155, 9.913], [2.333, 5.794, 7.398], [7.011, 6.945, 0.338], [1.508, 5.1, 2.933], [0.451, 0.631, 0.432], [2.002, 6.464, 10.31], [4.669, 11.368, 3.139], [6.7, 0.144, 7.865], [1.432, 11.26, 3.169], [9.322, 1.09, 1.588], [5.472, 1.983, 5.518], [7.979, 6.347, 5.82], [4.721, 8.724, 4.788], [3.497, 8.956, 10.971], [11.161, 3.26, 1.103], [10.378, 1.961, 7.24], [9.186, 8.719, 11.035], [0.878, 11.394, 7.419], [7.516, 9.225, 6.054]], "Sr": [[1.72, 7.641, 4.883], [6.353, 2.646, 2.249], [5.999, 10.955, 10.87], [7.401, 3.687, 7.464], [7.518, 9.752, 2.418], [5.249, 6.933, 8.359], [3.144, 3.37, 0.451], [10.127, 3.927, 4.278], [1.818, 2.673, 5.123], [3.821, 11.153, 6.59], [10.332, 11.02, 4.802], [9.561, 10.922, 8.828], [0.923, 8.593, 1.423], [10.993, 4.884, 7.819]]}}, "run_times": ["melt and quench on the learned potential PET-MAD-S 1.6 (with VASP's single points, to correct its pressure), 6 runs (98 to 103 atoms): 4,469 to 6,428 s each on 4 vCPUs (AMD EPYC).", "r²SCAN+rVV10 relaxation in VASP, 6 runs (98 to 103 atoms): 410 to 1,297 s each on 16 vCPUs (AMD EPYC).", "r²SCAN response to a field in VASP, 4 runs (98 to 101 atoms): 1,320 to 2,485 s each on 16 vCPUs (AMD EPYC, Intel Xeon).", "r²SCAN+rVV10 force constants in VASP, 4 runs (98 to 101 atoms): 682 to 1,134 s each on 16 vCPUs (AMD EPYC).", "r²SCAN+rVV10 elastic constants in VASP, 5 runs (98 to 101 atoms): 797 to 1,957 s each on 16 vCPUs (AMD EPYC).", "HSE06 levels in VASP, 4 runs (98 to 101 atoms): 187 to 244 s each on 16 vCPUs (AMD EPYC, Intel Xeon).", "r²SCAN optical spectrum in VASP, 4 runs (98 to 101 atoms): 752 to 1,044 s each on 16 vCPUs (AMD EPYC, Intel Xeon).", "r²SCAN+rVV10 elastic constants in VASP, with no result: 1,032 s on 16 vCPUs (AMD EPYC)."]}